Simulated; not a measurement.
{"formula": "K3NpO4(O2)", "space_group": "P2_1/c", "property": "lattice thermal conductivity", "of": {"temperature_K": 300}, "method": {"name": "the phonons' Boltzmann equation with three-phonon, four-phonon and isotope scattering, and wave-like tunnelling between branches, on forces from r²SCAN", "program": "The DFT code, phono3py 4.13 and FourPhonon 1.3, with our own scripts for the force constants", "known_error": "In our test of r²SCAN near 300 K on 7 crystals with such strongly damped phonons, it was typically a factor of 1.4 from the measured value, and mostly too low."}, "notes": ["The crystal is taken as perfectly ordered, and any mixing of its elements on one kind of site, as in a solid solution, would usually lower the conductivity, and greatly if their masses differ widely.", "The conductivity is a mean over directions, for the perfect lattice as it is at 0 K, whether or not that survives to this temperature.", "The force constants were fitted to the forces in 70 randomly displaced supercells, with Born charges found by perturbation theory with r²SCAN.", "The strongest bonds set the cubic forces' share, which says little of a loosely held atom.", "The carriers' medians are weighted by the heat that each mode carries, and that of the free path needn't be the product of the other two. These medians follow whichever modes still carry the heat, so more scattering can raise them.", "Branches are counted from the lowest at each wavevector.", "The phonons' mesh has 315 wavevectors, and a listed mode's share of the heat is that of all its equivalent wavevectors together. The modes nearest Γ also stand for the longer waves that the mesh misses, so their shares, and those of the lowest frequencies, depend on the mesh. The four-phonon rates are sampled at random, so the lifetime and share of a mode that is scattered mostly that way can be far off.", "Tunnelling between branches is in the conductivity, and is left out of the shares of the heat and of the medians.", "An element's sites are numbered in the order in which the structure lists them.", "Np is taken as one isotope, and the defects that radioactive decay leaves in a real crystal, which lower its conductivity, are left out.", "Wavevectors q are in the reciprocal axes of the conventional cell.", "The vibrations are calculated without spin–orbit coupling, which can shift them with such heavy atoms.", "We haven't tested the vibrations of any compound of Np, Pu, Am or Cm against measurement.", "The remaining notes are on the crystal's structure and ground state.", "Where empty 5f levels set the gap, that in r²SCAN can be far narrower than a hybrid functional's, and we haven't tested it against measurement."], "caution": "Some of these results are doubtful; see the notes after them.", "values": {"conductivity_W_per_m_K": 1.3, "conductivity_by_axis_W_per_m_K": {"a": 1.3, "b": 1.5, "c": 1.2}, "principal_conductivities_W_per_m_K": [1.1, 1.3, 1.5], "isotopically_pure_conductivity_W_per_m_K": 1.3, "conductivity_in_100_nm_grains_W_per_m_K": 1.1, "conductivity_by_axis_within_one_100_nm_grain_W_per_m_K": {"a": 1.2, "b": 1.3, "c": 1.0}, "frequency_below_which_heat_is_carried_in_100_nm_grains_cm-1": {"50%": 50, "90%": 557}, "percent_of_heat_by_the_lowest_three_branches_in_100_nm_grains": 55, "lattice_thermal_diffusivity_mm2_per_s": 0.64, "isochoric_heat_capacity_MJ_per_m3_K": 2.04, "heat_carriers": {"median_free_path_nm": 7.1, "median_speed_km_per_s": 2.1, "median_lifetime_ps": 3.7, "percent_of_heat_capacity_that_carries_half_the_heat": 1.4}, "frequency_below_which_heat_is_carried_cm-1": {"50%": 42, "90%": 540}, "percent_of_heat_by_frequency_cm-1": {"0 to 100": 76, "100 to 200": 6, "200 to 300": 1, "300 to 400": 4, "400 to 500": 0, "500 to 600": 6, "600 to 700": 3, "700 to 800": 5}, "percent_of_heat_by_branch": {"1": 19, "2": 23, "3": 19, "4": 5, "5": 5, "6": 1, "7 to 60": 28}, "modes_that_carry_the_most_heat": [{"branch": 2, "at": "q = (0, 0, 1/5)", "equivalent_wavevectors": 2, "frequency_cm-1": 17, "speed_km_per_s": 2.4, "lifetime_ps": 45, "percent_of_heat": 3.1}, {"branch": 2, "at": "q = (0, 1/7, 0)", "equivalent_wavevectors": 2, "frequency_cm-1": 17, "speed_km_per_s": 2.3, "lifetime_ps": 40, "percent_of_heat": 3.0}, {"branch": 3, "at": "q = (1/9, 0, 0)", "equivalent_wavevectors": 2, "frequency_cm-1": 31, "speed_km_per_s": 3.8, "lifetime_ps": 13, "percent_of_heat": 2.5}, {"branch": 3, "at": "q = (0, 1/7, 0)", "equivalent_wavevectors": 2, "frequency_cm-1": 30, "speed_km_per_s": 3.9, "lifetime_ps": 11, "percent_of_heat": 2.4}, {"branch": 3, "at": "q = (1/9, 0, −1/5)", "equivalent_wavevectors": 2, "frequency_cm-1": 28, "speed_km_per_s": 3.5, "lifetime_ps": 14, "percent_of_heat": 2.4}, {"branch": 1, "at": "q = (0, 0, 1/5)", "equivalent_wavevectors": 2, "frequency_cm-1": 15, "speed_km_per_s": 2.2, "lifetime_ps": 37, "percent_of_heat": 2.2}, {"branch": 3, "at": "q = (1/9, 1/7, −1/5)", "equivalent_wavevectors": 4, "frequency_cm-1": 37, "speed_km_per_s": 3.4, "lifetime_ps": 7.3, "percent_of_heat": 1.9}, {"branch": 3, "at": "q = (1/9, 1/7, 0)", "equivalent_wavevectors": 4, "frequency_cm-1": 40, "speed_km_per_s": 3.5, "lifetime_ps": 6.7, "percent_of_heat": 1.9}], "heat_capacity_weighted_anharmonic_linewidth_percent_of_frequency": 5.8, "cubic_forces_at_classical_thermal_displacements_percent_of_harmonic": 18, "four_phonon_percent_of_heat_carrying_phonons_scattering": 18, "tunnelling_percent_of_conductivity": 20}, "structure": {"cell": {"a": 5.374, "b": 6.542, "c": 10.989, "beta": 118.33}, "sites": [["K", "2a", 0, 0, 0], ["K", "4e", 0.2683, 0.0434, 0.7645], ["Np", "2d", 0.5, 0, 0.5], ["O", "4e", 0.0861, 0.5884, 0.0046], ["O", "4e", 0.2913, 0.0309, 0.3012], ["O", "4e", 0.4731, 0.2162, 0.0194]], "relaxed_in": "r²SCAN", "starting_structure": "a calculated one from the Alexandria database"}, "ground_state": {"method": "r²SCAN", "program": "dft", "energy_above_hull_meV_per_atom": 40, "magnetic_order": "none"}, "notes_on_the_results": {"notes": ["The direction of the lowest principal value lies 5° from the normal to a and b.", "The conductivity would be 22% higher without four-phonon scattering, and unchanged in the relaxation-time approximation.", "Our own correction for the longest sound waves, which phono3py's mesh samples poorly, gives 11% of the conductivity.", "The grains' walls are taken to scatter every phonon. The conductivity in grains includes 0.26 W/(m K) of tunnelling, which was calculated again with the walls' scattering added to the modes' widths. The values by axis within one grain include tunnelling.", "Tunnelling isn't calculated again for the mean values without four-phonon scattering and with one isotope of each element, but is held at 0.26 W/(m K).", "By the fitted force constants, the lowest optical mode at Γ is 43 cm⁻¹, moving the atoms mostly along a, with 61% of its kinetic energy on Np, 25% on O (11% on O1) and 14% on K (11% on K2); and the lowest mode of the waves that double the cell, at q = (1/2, 0, 1/2), is 30 cm⁻¹, with 47% of its kinetic energy on K (37% on K1), 39% on O (21% on O1 and 16% on O3) and 14% on Np. Under 40 cm⁻¹ the fit can be off by tens of cm⁻¹, and can hide a weak instability. A mode can be low because its atoms are heavy, so these shares needn't show which atom is held most loosely.", "At 300 K its phonons are strongly damped. Heat then also shifts their frequencies, which is left out, and can change the value by a third or more.", "A separate calculation of its harmonic spectrum, by frozen waves, found no imaginary mode at its own wavevectors."]}, "run_times": {"this_property": ["Drawing of randomly displaced supercells: 2 s on 4 vCPUs (AMD EPYC).", "r²SCAN single point, 74 runs: from 36 s (60 atoms, 2×2×2 k-mesh) to 6.3 min (100 atoms, 12 k-points) on 16 vCPUs (Intel Xeon), summing to 2.5 h.", "r²SCAN DFPT permittivity and Born charges with their ground state (20 atoms, 72 k-points, 288-point k-mesh for the field's response in a reduced basis): 5.8 min on 16 vCPUs (Intel Xeon).", "phono3py and FourPhonon, phonon Boltzmann transport with three-phonon scattering and randomly sampled four-phonon processes, after a fit of force constants to given forces (20 atoms, 315 three-phonon q-points): 5.8 min on 16 vCPUs (AMD EPYC).", "Together these used 44 vCPU-hours."]}}